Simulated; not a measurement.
{"formula": "BaMg2Au2Sn2", "space_group": "R-3m", "property": "Bader charges", "method": {"name": "r²SCAN, with Bader's analysis of the density", "program": "our DFT code", "known_error": "In our tests on over 100 crystals, our DFT code's and VASP's mean charges of an element differed by 0.01 e in the median, and by about 0.3 e at most, in perchlorates, where our DFT code's match a calculation with all the electrons."}, "notes": ["A Bader charge is not an oxidation state: in a salt it's usually smaller, and in an alloy it also counts how the atoms share the space.", "Our own script averages the atoms' charges, and gives any maximum of the density on a bond between two like atoms of a non-metal or metalloid to those atoms.", "Electrons between the atoms, as in an electride, count as an atom's unless the density has a maximum there.", "The values leave out spin–orbit coupling."], "values": {"mean_charges_e": {"Ba": 1.27, "Mg": 1.57, "Au": -1.51, "Sn": -0.69}, "mean_basin_volumes_Å3": {"Ba": 30.0, "Mg": 6.7, "Au": 32.2, "Sn": 33.9}}, "structure": {"cell": {"a": 4.681, "c": 27.774}, "sites": [["Ba", "3a", 0, 0, 0], ["Mg", "6c", 0, 0, 0.1386], ["Au", "6c", 0, 0, 0.4419], ["Sn", "6c", 0, 0, 0.2497]], "relaxed_in": "r²SCAN", "starting_structure": "a calculated one from the Alexandria database"}, "ground_state": {"method": "r²SCAN", "program": "our DFT code", "energy_above_hull_meV_per_atom": 52, "magnetic_order": "none"}, "run_times": {"this_property": ["Our DFT code, r²SCAN single point with Bader charges (7 atoms, 578 k-points): 20 s on 4 vCPUs (AMD EPYC)."]}}